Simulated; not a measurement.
{"formula": "AuSb2S2", "space_group": "P2_1/m", "property": "relaxed structure and formation energy", "method": {"name": "r²SCAN+rVV10", "program": "dft", "known_error": "On layered crystals in our tests, it missed measured formation enthalpies by 0.08 eV per atom and volumes by 1.9% on average. Its competing phases and elements may have used one too. Put on one zero, their energies agreed within 0.13 meV per atom in nine of ten, but about one magnetic run in fifty ended in another state."}, "notes": ["A learned potential took the relaxation's first steps, and DFT finished it. No distortion of lower symmetry was looked for, except any that an order of spins or orbitals brings, so the crystal may be unstable against one.", "The values with spin–orbit coupling rest on a further run, with no atom moved. All the others leave it out.", "The hull is built from a list of measured and predicted phases of these elements, in the same method. Most of those were relaxed by a learned potential and then loosely by DFT, which in a few left the potential's cell as it was.", "In our tests the cohesive energies of 22 transition metals missed by 0.4 eV per atom on average, and a compound carries its elements' errors in proportion.", "The states at the Fermi level are averaged over about 0.1 eV.", "A label such as Sb1 counts that element's sites, in the structure's order.", "The formation energy is relative to fcc Au, rhombohedral Sb and orthorhombic S₈.", "Our list of phases has no other structure of this formula, so none was compared."], "values": {"formation_energy_eV_per_atom": -0.112, "energy_above_hull_meV_per_atom": 112, "cohesive_energy_eV_per_atom": 3.22, "band_gap_eV": 0.0, "states_at_fermi_level_per_eV_per_atom": 0.18, "unenhanced_sommerfeld_coefficient_mJ_per_K2_per_mol_of_atoms": 0.42, "density_g_per_cm3": 6.43, "volume_Å3_per_atom": 26.05, "magnetic_order": "none", "formation_energy_with_spin_orbit_eV_per_atom": -0.103, "band_gap_with_spin_orbit_eV": 0.0, "states_at_fermi_level_with_spin_orbit_per_eV_per_atom": 0.18, "dimensions_of_bonding": 2, "is_polar": false, "nearest_neighbours_Å": {"Sb–S": 2.46, "Au–Sb": 2.63}, "neighbours": {"Au": "2 Sb at 2.63 Å and 2 Au at 2.67 Å", "Sb1": "5 S (1 at 2.46, 2 at 2.75 and 2 at 2.78 Å) [SbS₅ square pyramid]", "Sb2": "1 S at 2.46 Å and 2 Au at 2.63 Å [3 more S at 3.40 to 3.46 Å]", "S1": "3 Sb (1 at 2.46 and 2 at 2.78 Å)", "S2": "3 Sb (1 at 2.46 and 2 at 2.75 Å)"}, "shortest_distances_of_other_pairs_Å": {"Sb–Sb": 3.68}, "lowest_mixture_of_other_formulas": [{"formula": "Sb2S3", "space_group": "Pnma", "share_of_atoms": 0.667, "formation_energy_eV_per_atom": -0.319, "structure_is_from": "the Materials Project"}, {"formula": "AuSb2", "space_group": "Pa-3", "share_of_atoms": 0.2, "formation_energy_eV_per_atom": -0.055, "structure_is_from": "the Materials Project"}, {"formula": "Au", "share_of_atoms": 0.133}], "energy_above_that_mixture_meV_per_atom": 112}, "structure": {"cell": {"a": 5.853, "b": 3.929, "c": 11.334, "beta": 88.09}, "sites": [["Au", "2e", 0.0506, 0.25, 0.0742], ["Sb", "2e", 0.6516, 0.25, 0.3732], ["Sb", "2e", 0.892, 0.25, 0.7755], ["S", "2e", 0.2615, 0.25, 0.4603], ["S", "2e", 0.472, 0.25, 0.7822]], "relaxed_in": "r²SCAN+rVV10", "before_relaxation": {"source": "a calculated one from the Alexandria database", "space_group": "P2_1/m", "cell": {"a": 5.842, "b": 3.96, "c": 12.235, "beta": 95.34}, "sites": [["Au", "2e", 0.0227, 0.25, 0.0764], ["Sb", "2e", 0.6356, 0.25, 0.3858], ["Sb", "2e", 0.9364, 0.25, 0.7767], ["S", "2e", 0.2505, 0.25, 0.455], ["S", "2e", 0.5071, 0.25, 0.7614]]}}, "notes_on_the_results": {"notes": ["Through its 5 S, Sb1 shares edges with 4 Sb, and corners with 2 Sb (Sb–S–Sb 105°). Through its 1 S, Sb2 shares corners with 2 Sb (Sb–S–Sb 105°). That count leaves out Au.", "The strongest bonds, judged by their lengths, form layers, and the shortest contact between those is Sb–S at 3.40 Å.", "No lower state came from starting with parallel spins."]}, "run_times": {"relaxation_and_ground_state": ["The learned potential PET-MAD, first guess at the structure, which DFT may not use (10 atoms): 17 s on 4 vCPUs (AMD EPYC).", "r²SCAN+rVV10 single point, 2 runs (10 atoms): 13 s (120 k-points, light settings) and 15 s (32 k-points, spin-polarised) on 4 vCPUs (AMD EPYC).", "r²SCAN+rVV10 single point, 2 runs (10 atoms, 120 k-points, spin-polarised, light settings): 8 to 9 s each on 16 vCPUs (AMD EPYC).", "r²SCAN+rVV10 relaxation, 2 runs (10 atoms): 24 s (144 k-points, 12 steps) and 27 s (324 k-points, 8 steps) on 16 vCPUs.", "r²SCAN+rVV10 single point with band energies (10 atoms, 180 k-points, bands at 222 k-points): 23 s on 16 vCPUs (Intel Xeon).", "r²SCAN+rVV10 single point with density of states (10 atoms, 72 k-points, 576-point k-mesh for the density of states): 10 s on 16 vCPUs (AMD EPYC).", "r²SCAN+rVV10+SOC single point with density of states (10 atoms, 72 k-points, 576-point k-mesh for the density of states): 29 s on 16 vCPUs (AMD EPYC).", "Together these used 38 vCPU-minutes."]}}